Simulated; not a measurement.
{"formula": "CrRuIr2", "space_group": "P4/mmm", "property": "orbital make-up of the electronic states", "method": {"name": "r²SCAN, with Löwdin's projections of the states", "program": "our DFT code", "known_error": "In our tests on 61 crystals, our DFT code and VASP agreed within 0.05 eV on a centre and 1 point on a share nine times in ten, but another choice of orbitals often changes a share by 10 to 60% of itself, and typically moves a centre by 0.1 eV, or by 0.3 for an early metal's d and 0.7 for a metal's p."}, "notes": ["Our DFT code projects the states on free atoms' orbitals, made orthogonal by Löwdin's method, and our own script averages over energy, so counts and shares are approximate.", "A shell's centre is the mean energy of the middle 80% of its filled states, over all its element's atoms, and its marks are the means around their 10% and 90% points. Its count includes its share of the bonds, so a formally empty shell has one too.", "Energies are from the Fermi level, and states are counted down to −12 eV, or −17 for Cr 3d. A shell may have gaps between its marks, so its centre is a mean and needn't be a level. Weight in a distant band can pull a mark far out, and the centre too.", "Densities of states are of both spins, and are converged to about 5%, except beside narrow peaks and in dips. Those at the Fermi level are averaged over about 0.1 eV, so beside a steep edge they take in its tail.", "The rest of the states lies in shells that aren't named, such as most elements' outer s, or in no orbital, as between the atoms. Most metals' empty p shells aren't projected on, so their neighbours' counts and shares take in part of that weight.", "These states are calculated without spin–orbit coupling, which would split Ir 5d.", "The remaining notes are on the crystal's structure and ground state.", "r²SCAN puts the magnetic metals Cr, Fe and Co too low in energy beside many of their compounds, so one that has been made can seem unstable, most of all where that element is among its competing phases.", "The magnetic orders were compared without spin–orbit coupling, which is strong on Ru, and can change which is lowest.", "r²SCAN can give a metal moments that are too large, or that the real one lacks, and can choose the wrong order."], "structure": {"cell": {"a": 3.805, "c": 3.783}, "sites": [["Cr", "1a", 0, 0, 0], ["Ru", "1c", 0.5, 0.5, 0], ["Ir", "2e", 0, 0.5, 0.5]], "relaxed_in": "r²SCAN", "starting_structure": "a calculated one from the Alexandria database"}, "values": {"filled_shells": {"Cr 3d": {"electrons_per_atom": 5.0, "centre_eV": -2.3, "lower_mark_eV": -5.4, "upper_mark_eV": -0.5}, "Ru 4d": {"electrons_per_atom": 7.2, "centre_eV": -3.12, "lower_mark_eV": -5.9, "upper_mark_eV": -0.7}, "Ir 5d": {"electrons_per_atom": 7.8, "centre_eV": -3.62, "lower_mark_eV": -6.0, "upper_mark_eV": -1.0}}, "states_at_the_fermi_level_per_eV_per_atom": 0.71, "mean_states_per_eV_per_atom_in_ranges_from_the_fermi_level": {"−1.5 to 0 eV": 1.12, "−0.3 to 0 eV": 1.0, "0 to 0.3 eV": 0.66, "0 to 1.5 eV": 0.82}, "shares_at_the_fermi_level_percent": {"Ir 5d": 34, "Ru 4d": 32, "Cr 3d": 23, "the rest": 11}, "states_at_the_fermi_level_per_eV_per_atom_of_its_element": {"Cr 3d": 0.64, "Ru 4d": 0.9, "Ir 5d": 0.49}}, "ground_state": {"method": "r²SCAN", "program": "our DFT code", "energy_above_hull_meV_per_atom": 21, "magnetic_order": "ferrimagnetic"}, "notes_on_the_results": {"notes": ["Within 1.5 eV of the Fermi level the density of states, per eV and atom and averaged over about 0.1 eV, is highest (1.47) at −1.15 eV. Within 1.5 eV of the Fermi level it is lowest (0.65) at +0.60 eV."]}, "run_times": {"this_property": ["Our DFT code, r²SCAN single point with density of states (4 atoms, 9×9×9 k-mesh, 17×17×17 k-mesh for the density of states, spin-polarised): 69 s on 4 vCPUs (Intel Xeon)."]}}